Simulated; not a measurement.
{"formula": "LaFe2Ni3", "space_group": "P6/mmm", "property": "magnetocrystalline anisotropy and orbital moments", "method": {"name": "r²SCAN with spin–orbit coupling, in the projected form, by second variation, summed by tetrahedra", "program": "dft", "known_error": "On 20 ferromagnetic metals in our tests, given their measured structures and orders, it had the measured easy direction for 16 and the anisotropy constant within a factor of two for 10, but another order can reverse its sign. r²SCAN has no unique form for spins that can tilt. On 60 random magnets with small cells, in the DFT code but with smearing, older PAW data and coarser k-meshes, the spin–orbit part in its multicollinear form, which we trust less, differed from the projected form's by a median of 21%, and had the other sign for 6. In the projected form, second variation came within 10% of self-consistent runs for 56 of the 58 of those that had both."}, "notes": ["The anisotropy is for 0 K, and includes the dipolar energy. We haven't tested the orbital moments against measurements.", "The remaining notes are on the crystal's structure and ground state.", "r²SCAN puts the magnetic metals Cr, Fe and Co too low in energy beside many of their compounds, so one that has been made can seem unstable, most of all where that element is among its competing phases.", "r²SCAN can give a metal moments that are too large, or that the real one lacks, and can choose the wrong order."], "structure": {"cell": {"a": 5.157, "c": 3.875}, "sites": [["La", "1a", 0, 0, 0], ["Fe", "2c", "1/3", "2/3", 0], ["Ni", "3g", 0.5, 0, 0.5]], "relaxed_in": "r²SCAN", "starting_structure": "a calculated one from the Alexandria database"}, "values": {"anisotropy_constant_MJ_per_m3": -3.92, "anisotropy_energy_meV_per_magnetic_atom": -0.44, "easy_plane_at_right_angles_to": "c", "direction_is_clear_of_the_k_point_error": true, "field_that_turns_it_out_of_the_plane_T": 11, "spin_magnetisation_T": 0.93, "orbital_moments_μB": {"spins along c": {"La": -0.01, "Fe": 0.036, "Ni": 0.044}, "spins along a": {"La": -0.01, "Fe": 0.054, "Ni": 0.047}}}, "ground_state": {"method": "r²SCAN", "program": "dft", "energy_above_hull_meV_per_atom": 52, "magnetic_order": "ferromagnetic"}, "notes_on_the_results": {"notes": ["Spin–orbit coupling is added to the collinear state by second variation. In r²SCAN the spin moments within atomic spheres are La −0.15, Fe 2.97, Ni 0.68 μB. The magnetic atoms are taken to be those of Fe and Ni.", "The spins lie in the plane at right angles to c. Along c they cost 0.44 meV per magnetic atom more, so K = −3.92 MJ/m³, to within about 0.10 from the k-points and how they are summed.", "In meV per magnetic atom, the energy along a less that along c is made of −0.43 from spin–orbit coupling in second variation with smearing, −0.02 from removing the smearing and +0.01 from the dipolar fields between the atoms (without a sample's shape). Half the change in each element's spin–orbit energy is La −0.10, Fe −0.24, Ni −0.08. That splits what two elements cause together equally between them, and would add up to the first part if second order were exact.", "Orbital moments are means over a site's atoms, projected on orthogonalised (Löwdin) atomic orbitals, in second variation, and positive where parallel to the atom's spin.", "As a magnet it has no easy axis, and so no magnetic hardness.", "The dipolar part is summed over the spin density of the run without spin–orbit coupling. It leaves out each atom's field on itself, taking an atom to be all the points that lie nearest to it.", "In its projected form, r²SCAN sees the spin density only along the direction that is being tested, so a tilt of the spins away from that direction has no exchange field.", "The finest k-mesh has 3,920 points. The directions' energies are summed on it by tetrahedra, which have no smearing but converge more slowly with the k-mesh. The density, the spin and orbital moments and the elements' shares have a Gaussian smearing of 0.1 eV. The PAW data and the cutoff, of 561 eV, are the defaults of the DFT code."]}, "run_times": {"this_property": ["r²SCAN single point (6 atoms, 490 k-points, spin-polarised): 14 s on 4 vCPUs (Intel Xeon).", "NumPy and SciPy, dipolar sum over the spin density: 3 s on 4 vCPUs (Intel Xeon).", "r²SCAN single point with force-theorem magnetic anisotropy, continued from the converged state (6 atoms, 490 k-points, 3,920-point k-mesh for the non-self-consistent bands, spin-polarised): 1.8 min on 4 vCPUs (Intel Xeon).", "Together these used 8.5 vCPU-minutes."]}}